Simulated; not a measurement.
{"formula": "CePt2B", "space_group": "P6_222", "property": "orbital make-up of the electronic states", "method": {"name": "r²SCAN, with Löwdin's projections of the states", "program": "our DFT code", "known_error": "In our tests on 61 crystals, our DFT code and VASP agreed within 0.05 eV on a centre and 1 point on a share nine times in ten, but another choice of orbitals often changes a share by 10 to 60% of itself, and typically moves a centre by 0.1 eV, or by 0.3 for an early metal's d and 0.7 for a metal's p."}, "notes": ["Our DFT code projects the states on free atoms' orbitals, made orthogonal by Löwdin's method, and our own script averages over energy, so counts and shares are approximate.", "A shell's centre is the mean energy of the middle 80% of its filled states, over all its element's atoms, and its marks are the means around their 10% and 90% points. Its count includes its share of the bonds, so a formally empty shell has one too.", "Energies are from the Fermi level, and states are counted down to −12 eV, or −17 for Ce 5d and B 2p. A shell may have gaps between its marks, so its centre is a mean and needn't be a level. Weight in a distant band can pull a mark far out, and the centre too.", "Densities of states are of both spins, and are converged to about 5%, except beside narrow peaks and in dips. Those at the Fermi level are averaged over about 0.1 eV, so beside a steep edge they take in its tail.", "The rest of the states lies in shells that aren't named, such as most elements' outer s, or in no orbital, as between the atoms. Most metals' empty p shells aren't projected on, so their neighbours' counts and shares take in part of that weight.", "The d shell of Ce is wide enough to take in part of the neighbours' states, so its weight in the filled states and at the Fermi level can be too high.", "These states are calculated without spin–orbit coupling, which would split Ce 4f and Pt 5d.", "The remaining notes are on the crystal's structure and ground state.", "r²SCAN leaves the 4f electron of trivalent Ce at the Fermi level, which can make an insulator a metal. A partly filled 4f shell has several states in r²SCAN, and a calculation can end in one that is up to 0.1 eV per atom above the lowest.", "r²SCAN can give a metal moments that are too large, or that the real one lacks, and can choose the wrong order."], "caution": "The crystal's structure or ground state is in some doubt; see the notes after the results.", "values": {"filled_shells": {"Ce 5d": {"electrons_per_atom": 2.1, "centre_eV": -3.42, "lower_mark_eV": -7.1, "upper_mark_eV": -0.6}, "Ce 4f": {"electrons_per_atom": 1.2, "centre_eV": -0.58, "lower_mark_eV": -3.1, "upper_mark_eV": -0.1}, "Pt 5d": {"electrons_per_atom": 8.8, "centre_eV": -3.97, "lower_mark_eV": -6.0, "upper_mark_eV": -2.3}, "B 2p": {"electrons_per_atom": 2.5, "centre_eV": -4.43, "lower_mark_eV": -6.7, "upper_mark_eV": -0.9}}, "states_at_the_fermi_level_per_eV_per_atom": 0.36, "mean_states_per_eV_per_atom_in_ranges_from_the_fermi_level": {"−1.5 to 0 eV": 0.46, "−0.3 to 0 eV": 0.63, "0 to 0.3 eV": 0.34, "0 to 1.5 eV": 1.69}, "shares_at_the_fermi_level_percent": {"Ce 4f": 36, "Ce 5d": 26, "Pt 5d": 16, "B 2p": 12, "the rest": 11}, "states_at_the_fermi_level_per_eV_per_atom_of_its_element": {"Ce 5d": 0.37, "Ce 4f": 0.51, "Pt 5d": 0.11, "B 2p": 0.17}}, "structure": {"cell": {"a": 5.481, "c": 7.972}, "sites": [["Ce", "3c", 0.5, 0, 0], ["Pt", "6i", 0.1533, 0.3066, 0], ["B", "3d", 0.5, 0, 0.5]], "relaxed_in": "r²SCAN", "starting_structure": "a measured one from the Crystallography Open Database"}, "ground_state": {"method": "r²SCAN", "program": "our DFT code", "energy_above_hull_meV_per_atom": 0, "magnetic_order": "ferromagnetic", "kind_of_order_is_decided_in_this_method": false}, "notes_on_the_results": {"notes": ["Within 1.5 eV of the Fermi level the density of states, per eV and atom and averaged over about 0.1 eV, is highest (4.37) at the upper end of that range. Within 1.5 eV of the Fermi level it is lowest (0.25) at −1.35 eV.", "The remaining notes are on the crystal's structure and ground state.", "The magnetic order is undecided, since the lowest states are too close to rank with confidence.", "The magnetic order is in doubt, since the runs that ranked the orders may have filled the orbitals differently.", "Spin–orbit coupling takes the ground state's density of states at the Fermi level from 0.36 to 0.04 per eV per atom."]}, "run_times": {"this_property": ["Our DFT code, r²SCAN single point with density of states (12 atoms, 320 k-points, 1,764-point k-mesh for the density of states, spin-polarised): 97 s on 16 vCPUs (AMD EPYC)."]}}